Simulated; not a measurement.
{"formula": "Pd2MnSn", "space_group": "Fm-3m", "property": "orbital make-up of the electronic states", "method": {"name": "r²SCAN, with Löwdin's projections of the states", "program": "our DFT code", "known_error": "In our tests on 61 crystals, our DFT code and VASP agreed within 0.05 eV on a centre and 1 point on a share nine times in ten, but another choice of orbitals often changes a share by 10 to 60% of itself, and typically moves a centre by 0.1 eV, or by 0.3 for an early metal's d and 0.7 for a metal's p."}, "notes": ["Our DFT code projects the states on free atoms' orbitals, made orthogonal by Löwdin's method, and our own script averages over energy, so counts and shares are approximate.", "A shell's centre is the mean energy of the middle 80% of its filled states, over all its element's atoms, and its marks are the means around their 10% and 90% points. Its count includes its share of the bonds, so a formally empty shell has one too.", "Energies are from the Fermi level, and states are counted down to −12 eV, or −17 for Sn 5s and Sn 5p. A shell may have gaps between its marks, so its centre is a mean and needn't be a level. Weight in a distant band can pull a mark far out, and the centre too.", "Densities of states are of both spins, and are converged to about 5%, except beside narrow peaks and in dips. Those at the Fermi level are averaged over about 0.1 eV, so beside a steep edge they take in its tail.", "The rest of the states lies in shells that aren't named, such as most elements' outer s, or in no orbital, as between the atoms. Most metals' empty p shells aren't projected on, so their neighbours' counts and shares take in part of that weight.", "These states are calculated without spin–orbit coupling, which would split Sn 5p.", "The remaining notes are on the crystal's structure and ground state.", "r²SCAN can give a metal moments that are too large, or that the real one lacks, and can choose the wrong order."], "structure": {"cell": {"a": 6.39}, "sites": [["Pd", "8c", 0.25, 0.25, 0.25], ["Mn", "4a", 0, 0, 0], ["Sn", "4b", 0.5, 0.5, 0.5]], "relaxed_in": "r²SCAN", "starting_structure": "a measured one from the Crystallography Open Database"}, "values": {"filled_shells": {"Pd 4d": {"electrons_per_atom": 9.4, "centre_eV": -3.5, "lower_mark_eV": -5.2, "upper_mark_eV": -1.8}, "Mn 3d": {"electrons_per_atom": 5.4, "centre_eV": -3.46, "lower_mark_eV": -5.0, "upper_mark_eV": -1.8}, "Sn 5s": {"electrons_per_atom": 1.4, "centre_eV": -8.4, "lower_mark_eV": -9.8, "upper_mark_eV": -2.5}, "Sn 5p": {"electrons_per_atom": 3.0, "centre_eV": -3.84, "lower_mark_eV": -6.2, "upper_mark_eV": -0.6}}, "states_at_the_fermi_level_per_eV_per_atom": 0.38, "mean_states_per_eV_per_atom_in_ranges_from_the_fermi_level": {"−1.5 to 0 eV": 0.44, "−0.3 to 0 eV": 0.4, "0 to 0.3 eV": 0.37, "0 to 1.5 eV": 0.37}, "shares_at_the_fermi_level_percent": {"Sn 5p": 33, "Pd 4d": 29, "Mn 3d": 18, "Sn 5s": 4, "the rest": 15}, "states_at_the_fermi_level_per_eV_per_atom_of_its_element": {"Pd 4d": 0.22, "Mn 3d": 0.28, "Sn 5s": 0.068, "Sn 5p": 0.49}}, "ground_state": {"method": "r²SCAN", "program": "our DFT code", "energy_above_hull_meV_per_atom": 0, "magnetic_order": "ferromagnetic"}, "notes_on_the_results": {"notes": ["Within 1.5 eV of the Fermi level the density of states, per eV and atom and averaged over about 0.1 eV, is highest (0.71) at −1.00 eV. It stays above half of that from −1.18 to +0.28 eV. Within 1.5 eV of the Fermi level it is lowest (0.20) at −1.45 eV."]}, "run_times": {"this_property": ["Our DFT code, r²SCAN single point with density of states (4 atoms, 10×10×10 k-mesh, 18×18×18 k-mesh for the density of states, spin-polarised): 36 s on 4 vCPUs (Intel Xeon)."]}}